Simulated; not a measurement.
{"formula": "BaSb2F8", "space_group": "C2/m", "property": "band gap under pressure", "method": {"name": "r²SCAN+rVV10, from cells of slightly less and more volume with the shape and atoms relaxed, at 0 K", "program": "dft", "known_error": "In our tests of r²SCAN on nine mostly stiff crystals without moments, the gap's dE/d ln V was on average 1.0 eV from the measured one and its dE/dP 7 meV per GPa, though a soft crystal's error per GPa can be many times that."}, "notes": ["The slopes leave out spin–orbit coupling, which can change them.", "The remaining notes are on the crystal's structure and ground state.", "The gap of a halide in r²SCAN+rVV10 is typically 25 to 35% too narrow, by our tests."], "caution": "Some of these results are doubtful; see the notes after them.", "values": {"gap_slope_with_pressure_meV_per_GPa": -1.3, "gap_slope_with_log_volume_eV": 0.06, "least_direct_gap_slope_with_log_volume_eV": -0.85, "hydrostatic_bulk_modulus_GPa": 46.9}, "structure": {"cell": {"a": 11.648, "b": 6.778, "c": 4.366, "beta": 100.46}, "sites": [["Ba", "2a", 0, 0, 0], ["Sb", "4i", 0.3399, 0, 0.518], ["F", "4i", 0.2313, 0, 1.1137], ["F", "4i", 0.4524, 0, 0.2225], ["F", "8j", 0.1234, 0.1975, 0.5347]], "relaxed_in": "r²SCAN+rVV10", "starting_structure": "a calculated one from the Alexandria database"}, "ground_state": {"method": "r²SCAN+rVV10", "program": "dft", "energy_above_hull_meV_per_atom": 43, "band_gap_eV": 4.84, "band_gap_with_spin_orbit_eV": 4.79, "magnetic_order": "none"}, "notes_on_the_results": {"notes": ["With 2% less and more volume (steps of 0.02 in ln V), and the shape and atoms relaxed, the pressure changes by +0.99 and −0.88 GPa, which is a bulk modulus of 46.9 GPa. Each 1% of volume changes a by 0.34%, b by 0.33% and c by 0.36%, and the angles too.", "The r²SCAN+rVV10 gap changes by −2 meV when squeezed and by +1 meV when stretched, so dE/d ln V is 0.06 eV and dE/dP is −1.3 meV per GPa.", "The least direct gap changes by +17 meV when squeezed and by −18 meV when stretched, so its dE/d ln V is −0.85 eV and its dE/dP is 18.2 meV per GPa.", "Its elastic constants didn't settle whether the structure is mechanically stable, and these results are for it with its symmetry kept.", "A slope of under 1 eV in the volume is within the method's error, so even its sign is unsure.", "The remaining notes are on the crystal's structure and ground state.", "The crystal's relaxation moved far from the starting structure.", "The crystal's strongest bonds, judged by their lengths, formed layers before its relaxation, and now form a three-dimensional network."]}, "run_times": {"this_property": ["r²SCAN+rVV10 relaxation in a fixed cell, 9 runs (11 atoms, 243 k-points): from 6 s (1 step) to 23 s (6 steps) on 16 vCPUs, summing to 1.8 min.", "r²SCAN+rVV10 single point with band energies, 3 runs (11 atoms, 60 k-points, bands at 68 k-points): 6 to 7 s each on 16 vCPUs, summing to 19 s.", "Together these used 34 vCPU-minutes."]}}